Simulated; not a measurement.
{"formula": "Fe2(SeO4)3", "space_group": "P2_1/c", "property": "effective masses", "method": {"name": "r²SCAN+U without spin–orbit coupling or phonons, as the bare bands' conductivity masses, averaged over each edge's carriers at 300 K", "program": "The DFT code and BoltzTraP2 26.3.1"}, "notes": ["A carrier's mass is the harmonic mean over directions.", "The distance to the next band is the least at one k-point, among the states within 0.1 eV of the edge.", "A density-of-states mass is that of one band with both spins which would hold as many carriers.", "The moments are held in their order, which a real crystal may have lost at 300 K. Another order, even of nearly the same energy, can halve or double a heavy mass.", "These masses can depend strongly on the U, and with the same U two codes differed by a quarter in one of our tests. Real carriers in such a crystal may hop as small polarons, which are left out.", "Coordinates of k are in the reciprocal axes of the conventional cell.", "The remaining notes are on the crystal's structure and ground state.", "In our tests on oxides, the gap in r²SCAN with a U missed measured ones by 0.5 eV on average, and was about as often too wide as too narrow.", "r²SCAN+U can choose the wrong magnetic order, or give one to a crystal that really has none."], "caution": "Some of these results are doubtful; see the notes after them.", "structure": {"cell": {"a": 8.577, "b": 8.939, "c": 14.604, "beta": 124.66}, "sites": [["Fe", "4e", 0.1308, 0.0322, 0.3828], ["Fe", "4e", 0.3675, 0.0322, 0.1155], ["Se", "4e", 0.0323, 0.6186, 0.6434], ["Se", "4e", 0.2554, 0.1242, 0.6522], ["Se", "4e", 0.4561, 0.7471, 0.9933], ["O", "4e", 0.0367, 0.7143, 0.1907], ["O", "4e", 0.1143, 0.0795, 0.6897], ["O", "4e", 0.1178, 0.0034, 0.2443], ["O", "4e", 0.1467, 0.0962, 0.5183], ["O", "4e", 0.1644, 0.6113, 0.5946], ["O", "4e", 0.1901, 0.0762, 0.9536], ["O", "4e", 0.2499, 0.6701, 0.9459], ["O", "4e", 0.2969, 0.1957, 0.1769], ["O", "4e", 0.3771, 0.1227, 0.4352], ["O", "4e", 0.45, 0.023, 0.7211], ["O", "4e", 0.4574, 0.6878, 0.3882], ["O", "4e", 0.4947, 0.6217, 0.5827]], "relaxed_in": "r²SCAN+U (U = 2.5 eV on Fe)", "starting_structure": "a calculated one from the Materials Project"}, "values": {"electron_mass_mₑ": 17, "electron_masses_by_direction_mₑ": {"along a": 8.8, "normal to the ab plane": 32, "along b": 35}, "electron_density_of_states_mass_mₑ": 7.7, "effective_density_of_conduction_states_at_300_K_per_cm3": 5.3e+20, "conduction_bottom_at": "zone-boundary point k = (0.5, 0.5, 0)", "distance_to_the_next_conduction_band_of_its_spin_eV": 0.0, "distance_to_the_conduction_bottom_of_the_other_spin_eV": 0.15, "hole_mass_mₑ": 12, "hole_masses_by_direction_mₑ": {"at 7° from the normal to the bc plane": 9.9, "along b": 11, "at 7° from c": 18}, "hole_density_of_states_mass_mₑ": 8.0, "effective_density_of_valence_states_at_300_K_per_cm3": 5.7e+20, "valence_top_at": "near k = (0.19, 0, 0.26)", "distance_to_the_next_valence_band_of_its_spin_eV": 0.0, "distance_to_the_valence_top_of_the_other_spin_eV": 0.03}, "ground_state": {"method": "r²SCAN+U", "program": "dft", "energy_above_hull_meV_per_atom": 0, "magnetic_order": "ferrimagnetic"}, "notes_on_the_results": {"notes": ["Two bands of one spin meet at the conduction bottom.", "The remaining notes are on the crystal's structure and ground state.", "Its opposed Fe moments are equal, as in an antiferromagnet, and it counts as ferrimagnetic only because no symmetry relates their sites."], "on_the_method": {"known_error": "We have no test on magnets or on bands as narrow as its electrons' and holes', whose masses depend strongly on the functional and the U, and whose real carriers often hop as small polarons."}}, "run_times": {"this_property": ["r²SCAN+U single point with band energies, 8 runs (68 atoms, 48 k-points, spin-polarised): from 61 s (bands at 2 k-points) to 10 min (bands at 160 k-points) on 16 vCPUs (AMD EPYC), summing to 41 min.", "BoltzTraP2, band interpolation and Boltzmann transport (68 atoms, 60 bands, 248 irreducible k-points): 9 s on 4 vCPUs (Intel Xeon).", "Together these used 11 vCPU-hours."]}}